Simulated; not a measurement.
{"material": "C2/c Cu₆Sn₅(110) on I4/mmm TiH₂(101)", "family": "joints between two conductors", "design": {"substrate": "TiH2", "film": "Cu6Sn5", "fit": 1}, "method": "One abrupt interface between two stoichiometric slabs in vacuum, at 0 K, with the film strained to the substrate. Indices are on the axes of each space group's standard setting. Each crystal was relaxed beforehand in r²SCAN+rVV10 in VASP. The learned potential PET-MAD ranked its faces and endings, and with D3 chose the arrangement, and but for magnetic metals and some other magnets set the film's thinning and inner displacements and each slab's far face, which DFT holds as they are. r²SCAN+rVV10 in our DFT code (PAW, 480 eV, dipole correction) relaxed up to 6 Å on each side of the interface, and the same atoms of each slab alone, for up to three pairs of endings. The values are those of the pair with the highest work of separation less the cost of its two cuts, which is the potential's less what the bare slabs gain in DFT. That pair's bare film is then compared, by its shape, with a table, made once beforehand, of the substrates that this library's calculations relaxed for the same cut of its face. Here the most like of them lies clearly above the lowest in a cell that tiles this one, of those with no more paired anions. So the film is also started from that lowest slab, strained to fit, and relaxed and run in the same way as the search's. It ends 0.17 J/m² lower, so the work of separation, the film's bare levels and the contact potential are that film's.", "check_against_measurements": {"summary": "The works were compared with published values for 30 pairs. The 6 pairs of solid elements, whose values rest on estimated surface energies, were 0.27 J/m² off (root mean square), but the 24 of a metal on a carbide, nitride or boride, mostly measured as liquid drops and then raised by 28% (the median by which the solid metals' calculated surface energies exceed their liquids' measured surface tensions), were 1.3 J/m² too high on average, and their differences hardly beat predicting none (1.15 against 1.26 J/m²). The work functions of 41 faces, nearly all of elements, were 0.31 eV off, and 0.11 eV too low on average. Works between other compounds, and the distance, are unchecked. About a fifth of the library was added after this comparison: most of its magnets, ordered alloys and semimetals, every crystal of over 24 atoms, and those with Pr, Nd or a noble gas.", "properties": {"work of separation": {"bar": "missed, with an error in a change of 1.18 J/m², against a bar of 0.45 and 1.44 for predicting no change", "least_change_taken_as_resolved": "1.45 J/m²"}, "contact potential": {"bar": "missed, with an error in a change of 0.41 eV, against a bar of 0.30 and 0.82 for predicting no change", "least_change_taken_as_resolved": "0.45 eV"}}}, "warnings": ["Nothing tests how far the two crystals would react in time, or whether this interface could be grown. Other faces, endings or oxygen contents can give very different values."], "caution": "Some of these results are doubtful; see the notes after them.", "substrate": {"formula": "TiH2", "space_group": "I4/mmm", "lattice_lengths_A": [3.194, 3.194, 4.168], "face": "(101)", "cells_in_the_ending": 1, "outer_planes_before_relaxing": "H, Ti at 0.6 Å, H at 1.3 Å, H at 2.5 Å", "on_the_relaxed_bare_face": "each element's outermost atom lies at a depth of 0.0 Å for H and 0.8 Å for Ti", "bare_work_function_eV": 4.14}, "film": {"formula": "Cu6Sn5", "space_group": "C2/c", "lattice_lengths_A": [10.944, 7.237, 9.824], "face": "(110)", "cells_in_the_ending": 1, "outer_planes_before_relaxing": "Cu₂, Sn at 0.3 Å, Cu₂Sn₂ at 1.3 Å, Cu at 1.6 Å", "on_the_relaxed_bare_face": "each element's outermost atom lies at a depth of 0.0 Å for Sn and 0.8 Å for Cu", "note": "The lattice lengths are the unstrained crystal's, and the bare levels the strained film's.", "bare_work_function_eV": 4.43}, "fit": "2 cells of Cu₆Sn₅(110) on 15 of TiH₂(101), with [001] along [010], in 125.8 Å² and 268 atoms; the film is strained by +0.8% and −2.5% in the plane and +1.0% along its normal", "values": {"work_of_separation_J_per_m2": 1.41, "shortest_distance_across_A": 1.68, "contact_potential_eV": 0.3}, "standard_errors": {}, "definitions": {"work_of_separation_J_per_m2": "The energy to part the interface into two relaxed slabs, with the film still strained.", "shortest_distance_across_A": "The shortest distance between an atom of the substrate and one of the film.", "contact_potential_eV": "The film's work function less the substrate's, on the bare faces that join."}, "search": ["the learned potential PET-MAD, with D3's dispersion, relaxed 48 placings of 3 pairs of endings, and has a work of separation of 1.72 J/m² for this one, against its own bare slabs", "TiH₂ ends, before relaxing and in one cell of its face, in H, Ti at 0.6 Å, H at 1.3 Å, H at 2.5 Å", "Cu₆Sn₅ ends, before relaxing and in one cell of its face, in Cu₂, Sn at 0.3 Å, Cu₂Sn₂ at 1.3 Å, Cu at 1.6 Å"], "other_endings": ["with Cu₆Sn₅ ending in CuSn, Cu₂Sn₂ at 1.0 Å, Cu at 1.3 Å, Sn at 1.9 Å (the cut goes through a plane of Cu₂Sn, and leaves it partly filled, with CuSn), the search's own cells rank 0.17 J/m² behind in the same DFT, and that pair was taken no further", "with Cu₆Sn₅ ending in Sn, CuSn at 0.7 Å, CuSn at 1.1 Å, Cu₂Sn₂ at 2.1 Å, the search's own cells rank 0.39 J/m² behind in the same DFT, and that pair was taken no further"], "bonding": "shortest distance across 1.68 Å (Cu–H, the film's atom first); contacts within 1.17 times their covalent radii and 0.7 Å of both atoms' shortest: Cu–H 4.8 per nm² at 1.68–1.81 Å, Cu–Ti 5.6 per nm² at 2.62–3.30 Å, Sn–Ti 6.4 per nm² at 2.82–3.32 Å", "structure": {"cell_A": [[-4.979, -8.186, 0.0], [10.385, -8.186, 0.0], [0.0, 0.0, 35.84]], "symbols": "H Ti H H Ti H H Ti H H Ti H H Ti H H Ti H H Ti H H Ti H H Ti H H Ti H H Ti H H Ti H H Ti H H Ti H H Ti H H Ti H H Ti H H Ti H H Ti H H Ti H H Ti H H Ti H H Ti H H Ti H H Ti H H Ti H H Ti H H Ti H H Ti H H Ti H H Ti H H Ti H H Ti H H Ti H H Ti H H Ti H H Ti H H Ti H H Ti H H Ti H H Ti H H Ti H H Ti H H Ti H H Ti H H Ti H H Ti H H Ti H H Ti H H Ti H H Ti H H Ti H H Ti H H Ti H H Ti H H Ti H H Ti H H Ti H H Ti H H Ti H Sn Sn Cu Cu Sn Sn Sn Cu Cu Cu Sn Cu Cu Sn Cu Cu Cu Sn Sn Sn Cu Cu Sn Sn Cu Cu Sn Sn Sn Cu Cu Cu Sn Cu Cu Sn Cu Cu Cu Sn Sn Sn Cu Cu Sn Sn Cu Cu Sn Sn Sn Cu Cu Cu Sn Cu Cu Sn Cu Cu Cu Sn Sn Sn Cu Cu Sn Sn Cu Cu Sn Sn Sn Cu Cu Cu Sn Cu Cu Sn Cu Cu Cu Sn Sn Sn Cu Cu", "substrate_atoms": 180, "positions_from_the_learned_potential_A": [[0.02, -9.37, 7.1], [-1.49, -8.45, 7.89], [1.46, -10.25, 8.48], [-1.55, -8.41, 9.73], [1.4, -10.2, 10.38], [-0.13, -9.27, 11.0], [1.33, -10.17, 12.27], [-0.19, -9.22, 12.87], [-1.72, -8.3, 13.51], [-0.19, -9.18, 14.76], [-0.31, -11.03, 15.42], [1.2, -10.07, 15.94], [-1.39, -6.64, 7.1], [-2.9, -5.73, 7.89], [0.05, -7.52, 8.48], [-2.97, -5.68, 9.73], [-0.01, -7.47, 10.38], [-1.55, -6.54, 11.0], [-0.07, -7.42, 12.27], [-1.6, -6.49, 12.88], [-3.14, -5.56, 13.47], [-1.62, -6.42, 14.77], [-1.71, -8.22, 15.4], [-0.16, -7.37, 16.01], [7.58, -12.1, 7.1], [6.07, -11.18, 7.89], [-1.36, -4.79, 8.48], [6.01, -11.14, 9.73], [-1.43, -4.75, 10.38], [7.42, -12.0, 11.0], [-1.51, -4.69, 12.27], [7.35, -11.93, 12.9], [5.83, -11.02, 13.58], [7.3, -11.9, 14.82], [-3.24, -5.55, 15.34], [-1.63, -4.69, 16.05], [4.5, -12.1, 7.1], [3.0, -11.18, 7.89], [5.95, -12.98, 8.48], [2.93, -11.14, 9.73], [5.88, -12.93, 10.38], [4.35, -12.0, 11.0], [5.82, -12.87, 12.27], [4.29, -11.93, 12.87], [2.75, -11.02, 13.48], [4.26, -11.88, 14.76], [4.13, -13.68, 15.33], [5.65, -12.84, 15.99], [3.09, -9.37, 7.1], [1.58, -8.45, 7.89], [4.54, -10.25, 8.48], [1.52, -8.41, 9.73], [4.47, -10.2, 10.38], [2.94, -9.27, 11.0], [4.41, -10.15, 12.27], [2.87, -9.21, 12.87], [1.35, -8.28, 13.51], [2.87, -9.19, 14.73], [2.7, -11.01, 15.36], [4.23, -10.03, 16.01], [1.68, -6.64, 7.1], [0.17, -5.73, 7.89], [3.12, -7.52, 8.48], [0.11, -5.68, 9.73], [3.06, -7.47, 10.38], [1.53, -6.54, 11.0], [3.0, -7.41, 12.27], [1.46, -6.48, 12.9], [-0.06, -5.56, 13.58], [1.44, -6.46, 14.81], [1.37, -8.28, 15.43], [2.92, -7.35, 15.97], [0.27, -3.91, 7.1], [-1.24, -3.0, 7.89], [1.71, -4.79, 8.48], [-1.31, -2.95, 9.73], [1.65, -4.75, 10.38], [0.11, -3.81, 11.0], [1.56, -4.69, 12.27], [0.02, -3.76, 12.9], [-1.5, -2.83, 13.61], [-0.02, -3.75, 14.83], [-0.06, -5.55, 15.5], [1.45, -4.56, 16.2], [9.24, -9.37, 7.1], [7.73, -8.45, 7.89], [0.3, -2.06, 8.48], [7.66, -8.41, 9.73], [0.23, -2.02, 10.38], [9.08, -9.27, 11.0], [0.14, -1.97, 12.27], [9.0, -9.22, 12.9], [7.48, -8.29, 13.54], [8.97, -9.21, 14.79], [-1.55, -2.8, 15.54], [0.07, -1.89, 15.95], [6.16, -9.37, 7.1], [4.66, -8.45, 7.89], [7.61, -10.25, 8.48], [4.59, -8.41, 9.73], [7.54, -10.2, 10.38], [6.01, -9.27, 11.0], [7.47, -10.15, 12.27], [5.94, -9.23, 12.9], [4.42, -8.29, 13.51], [5.93, -9.21, 14.8], [5.78, -10.99, 15.53], [7.33, -10.02, 16.11], [4.75, -6.64, 7.1], [3.24, -5.73, 7.89], [6.2, -7.52, 8.48], [3.18, -5.68, 9.73], [6.13, -7.47, 10.38], [4.6, -6.54, 11.0], [6.04, -7.43, 12.27], [4.54, -6.48, 12.93], [3.01, -5.57, 13.6], [4.52, -6.44, 14.84], [4.42, -8.25, 15.39], [5.94, -7.45, 16.2], [3.34, -3.91, 7.1], [1.83, -3.0, 7.89], [4.78, -4.79, 8.48], [1.77, -2.95, 9.73], [4.72, -4.75, 10.38], [3.19, -3.81, 11.0], [4.65, -4.71, 12.28], [3.12, -3.79, 12.88], [1.59, -2.84, 13.47], [3.09, -3.8, 14.79], [2.96, -5.55, 15.53], [4.49, -4.61, 16.14], [-3.05, -9.37, 7.1], [-4.56, -8.45, 7.89], [-1.61, -10.25, 8.48], [-4.63, -8.41, 9.73], [-1.67, -10.2, 10.38], [-3.21, -9.27, 11.0], [-1.74, -10.16, 12.27], [-3.29, -9.21, 12.86], [-4.81, -8.28, 13.5], [-3.33, -9.18, 14.75], [1.57, -2.82, 15.34], [-1.83, -10.07, 15.45], [5.92, -14.83, 7.1], [4.41, -13.91, 7.89], [-3.02, -7.52, 8.48], [4.35, -13.87, 9.73], [-3.09, -7.47, 10.38], [5.77, -14.73, 11.0], [-3.15, -7.41, 12.27], [5.68, -14.67, 12.85], [4.14, -13.75, 13.46], [5.62, -14.64, 14.72], [-4.86, -8.24, 15.39], [-3.28, -7.34, 15.77], [7.82, -6.64, 7.1], [6.32, -5.73, 7.89], [9.27, -7.52, 8.48], [6.25, -5.68, 9.73], [9.2, -7.47, 10.38], [7.67, -6.54, 11.0], [9.1, -7.42, 12.27], [7.56, -6.48, 12.89], [6.07, -5.56, 13.65], [7.51, -6.45, 14.79], [7.48, -8.25, 15.44], [9.03, -7.29, 15.92], [1.43, -12.1, 7.1], [-0.08, -11.18, 7.89], [2.88, -12.98, 8.48], [-0.14, -11.14, 9.73], [2.81, -12.93, 10.38], [1.28, -12.0, 11.0], [2.73, -12.88, 12.27], [1.2, -11.97, 12.9], [-0.32, -11.02, 13.52], [1.17, -12.0, 14.8], [6.03, -5.58, 15.66], [2.63, -12.77, 15.87], [1.24, -5.18, 28.74], [-1.62, -3.76, 28.32], [3.08, -3.56, 27.81], [0.86, -7.61, 27.76], [-1.91, -7.44, 27.89], [5.02, -14.09, 27.07], [-0.46, -1.25, 26.99], [-2.81, -9.67, 26.7], [-0.36, -5.66, 26.61], [-2.9, -5.27, 26.53], [1.53, -4.0, 25.85], [-3.66, -7.6, 25.62], [-1.16, -3.53, 25.53], [1.39, -7.15, 25.19], [0.66, -1.77, 24.59], [8.5, -9.57, 24.46], [5.98, -13.73, 24.4], [-1.7, -6.03, 24.34], [-1.81, -9.2, 24.25], [5.14, -15.98, 23.32], [2.25, -3.46, 23.31], [-0.07, -7.66, 23.0], [-0.56, -3.31, 22.87], [1.86, -5.8, 22.18], [1.27, -1.57, 21.99], [-0.98, -5.64, 21.76], [6.72, -13.6, 21.8], [-1.94, -8.11, 21.05], [2.94, -3.25, 20.59], [-4.52, -7.67, 20.76], [-2.07, -3.62, 20.62], [0.52, -7.33, 20.56], [-0.29, -1.89, 19.81], [-0.09, -9.68, 19.67], [2.44, -5.62, 19.42], [-0.24, -5.09, 19.24], [8.71, -8.92, 17.64], [1.59, -3.87, 17.91], [-1.2, -7.65, 18.55], [6.84, -11.92, 18.15], [-3.93, -7.21, 18.12], [-1.78, -10.04, 17.73], [0.63, -1.57, 17.5], [-1.92, -5.62, 17.48], [6.43, -9.27, 28.74], [3.57, -7.86, 28.32], [8.28, -7.65, 27.81], [6.06, -11.7, 27.76], [3.28, -11.54, 27.89], [-0.18, -10.0, 27.07], [4.73, -5.34, 26.99], [2.38, -13.76, 26.7], [4.83, -9.75, 26.61], [2.29, -9.36, 26.53], [6.72, -8.1, 25.85], [1.54, -11.69, 25.62], [4.03, -7.62, 25.53], [6.58, -11.24, 25.19], [5.86, -5.87, 24.59], [3.31, -5.48, 24.46], [0.79, -9.64, 24.4], [3.49, -10.12, 24.34], [3.38, -13.3, 24.25], [-0.05, -11.89, 23.32], [7.44, -7.55, 23.31], [5.12, -11.75, 23.0], [4.63, -7.4, 22.87], [6.99, -9.93, 22.25], [6.53, -5.62, 22.05], [4.18, -9.74, 21.8], [1.52, -9.5, 21.81], [3.28, -12.17, 20.96], [8.18, -7.36, 20.66], [0.68, -11.79, 20.74], [3.14, -7.68, 20.64], [5.75, -11.46, 20.51], [5.18, -6.03, 19.81], [5.05, -13.74, 19.64], [7.41, -9.67, 19.58], [4.79, -9.3, 19.31], [4.1, -4.44, 17.88], [6.4, -7.86, 17.99], [4.16, -11.78, 18.22], [1.46, -7.83, 18.23], [1.48, -11.42, 18.19], [3.14, -14.21, 17.91], [3.94, -7.04, 17.8], [3.21, -9.56, 17.41]], "relaxed_positions_A": [[0.02, -9.37, 7.1], [-1.49, -8.45, 7.89], [1.46, -10.25, 8.48], [-1.55, -8.41, 9.73], [1.4, -10.2, 10.38], [-0.13, -9.27, 11.0], [1.31, -10.16, 12.28], [-0.23, -9.21, 12.9], [-1.76, -8.3, 13.57], [-0.24, -9.18, 14.84], [-0.33, -11.03, 15.48], [1.16, -10.06, 16.06], [-1.39, -6.64, 7.1], [-2.9, -5.73, 7.89], [0.05, -7.52, 8.48], [-2.97, -5.68, 9.73], [-0.01, -7.47, 10.38], [-1.55, -6.54, 11.0], [-0.1, -7.42, 12.29], [-1.63, -6.49, 12.91], [-3.17, -5.56, 13.51], [-1.67, -6.45, 14.81], [-1.78, -8.22, 15.5], [-0.21, -7.38, 16.08], [7.58, -12.1, 7.1], [6.07, -11.18, 7.89], [-1.36, -4.79, 8.48], [6.01, -11.14, 9.73], [-1.43, -4.75, 10.38], [7.42, -12.0, 11.0], [-1.53, -4.69, 12.29], [7.33, -11.92, 12.91], [5.81, -11.0, 13.59], [7.28, -11.89, 14.85], [-3.28, -5.53, 15.39], [-1.64, -4.66, 16.12], [4.5, -12.1, 7.1], [3.0, -11.18, 7.89], [5.95, -12.98, 8.48], [2.93, -11.14, 9.73], [5.88, -12.93, 10.38], [4.35, -12.0, 11.0], [5.79, -12.86, 12.28], [4.25, -11.92, 12.9], [2.73, -11.01, 13.55], [4.22, -11.85, 14.81], [4.1, -13.64, 15.4], [5.63, -12.82, 16.07], [3.09, -9.37, 7.1], [1.58, -8.45, 7.89], [4.54, -10.25, 8.48], [1.52, -8.41, 9.73], [4.47, -10.2, 10.38], [2.94, -9.27, 11.0], [4.38, -10.13, 12.28], [2.83, -9.2, 12.9], [1.32, -8.28, 13.56], [2.84, -9.19, 14.78], [2.67, -10.98, 15.48], [4.22, -10.01, 16.16], [1.68, -6.64, 7.1], [0.17, -5.73, 7.89], [3.12, -7.52, 8.48], [0.11, -5.68, 9.73], [3.06, -7.47, 10.38], [1.53, -6.54, 11.0], [2.98, -7.4, 12.29], [1.44, -6.48, 12.92], [-0.09, -5.56, 13.6], [1.41, -6.47, 14.85], [1.34, -8.27, 15.5], [2.89, -7.34, 16.05], [0.27, -3.91, 7.1], [-1.24, -3.0, 7.89], [1.71, -4.79, 8.48], [-1.31, -2.95, 9.73], [1.65, -4.75, 10.38], [0.11, -3.81, 11.0], [1.54, -4.69, 12.29], [-0.01, -3.75, 12.92], [-1.52, -2.82, 13.62], [-0.06, -3.75, 14.87], [-0.1, -5.58, 15.52], [1.4, -4.59, 16.25], [9.24, -9.37, 7.1], [7.73, -8.45, 7.89], [0.3, -2.06, 8.48], [7.66, -8.41, 9.73], [0.23, -2.02, 10.38], [9.08, -9.27, 11.0], [0.12, -1.96, 12.28], [8.97, -9.21, 12.91], [7.46, -8.27, 13.56], [8.94, -9.2, 14.81], [-1.6, -2.77, 15.58], [0.03, -1.89, 16.03], [6.16, -9.37, 7.1], [4.66, -8.45, 7.89], [7.61, -10.25, 8.48], [4.59, -8.41, 9.73], [7.54, -10.2, 10.38], [6.01, -9.27, 11.0], [7.45, -10.14, 12.29], [5.91, -9.2, 12.92], [4.39, -8.28, 13.56], [5.9, -9.19, 14.85], [5.74, -10.99, 15.56], [7.29, -9.99, 16.16], [4.75, -6.64, 7.1], [3.24, -5.73, 7.89], [6.2, -7.52, 8.48], [3.18, -5.68, 9.73], [6.13, -7.47, 10.38], [4.6, -6.54, 11.0], [6.03, -7.42, 12.28], [4.52, -6.47, 12.94], [2.99, -5.56, 13.61], [4.5, -6.44, 14.88], [4.39, -8.24, 15.46], [5.93, -7.45, 16.26], [3.34, -3.91, 7.1], [1.83, -3.0, 7.89], [4.78, -4.79, 8.48], [1.77, -2.95, 9.73], [4.72, -4.75, 10.38], [3.19, -3.81, 11.0], [4.63, -4.69, 12.29], [3.08, -3.77, 12.9], [1.57, -2.83, 13.52], [3.06, -3.79, 14.83], [2.91, -5.57, 15.55], [4.45, -4.61, 16.14], [-3.05, -9.37, 7.1], [-4.56, -8.45, 7.89], [-1.61, -10.25, 8.48], [-4.63, -8.41, 9.73], [-1.67, -10.2, 10.38], [-3.21, -9.27, 11.0], [-1.77, -10.15, 12.29], [-3.32, -9.2, 12.88], [-4.84, -8.27, 13.53], [-3.37, -9.17, 14.8], [1.52, -2.82, 15.4], [-1.88, -10.08, 15.58], [5.92, -14.83, 7.1], [4.41, -13.91, 7.89], [-3.02, -7.52, 8.48], [4.35, -13.87, 9.73], [-3.09, -7.47, 10.38], [5.77, -14.73, 11.0], [-3.18, -7.41, 12.28], [5.64, -14.66, 12.87], [4.12, -13.73, 13.51], [5.59, -14.63, 14.77], [-4.91, -8.22, 15.46], [-3.33, -7.32, 15.84], [7.82, -6.64, 7.1], [6.32, -5.73, 7.89], [9.27, -7.52, 8.48], [6.25, -5.68, 9.73], [9.2, -7.47, 10.38], [7.67, -6.54, 11.0], [9.09, -7.42, 12.28], [7.54, -6.46, 12.91], [6.05, -5.55, 13.65], [7.5, -6.43, 14.84], [7.46, -8.23, 15.48], [9.0, -7.25, 16.01], [1.43, -12.1, 7.1], [-0.08, -11.18, 7.89], [2.88, -12.98, 8.48], [-0.14, -11.14, 9.73], [2.81, -12.93, 10.38], [1.28, -12.0, 11.0], [2.71, -12.86, 12.28], [1.17, -11.95, 12.93], [-0.35, -11.02, 13.57], [1.15, -11.97, 14.85], [6.02, -5.57, 15.7], [2.6, -12.76, 15.96], [1.25, -5.16, 28.82], [-1.61, -3.74, 28.4], [3.09, -3.54, 27.9], [0.87, -7.59, 27.85], [-1.9, -7.42, 27.98], [5.03, -14.07, 27.15], [-0.45, -1.23, 27.07], [-2.8, -9.64, 26.79], [-0.36, -5.64, 26.69], [-2.9, -5.25, 26.62], [1.54, -3.98, 25.93], [-3.65, -7.58, 25.71], [-1.15, -3.5, 25.62], [1.4, -7.13, 25.28], [0.67, -1.75, 24.68], [8.51, -9.55, 24.54], [5.99, -13.71, 24.48], [-1.69, -6.01, 24.42], [-1.8, -9.18, 24.33], [5.15, -15.96, 23.41], [2.26, -3.44, 23.4], [-0.06, -7.63, 23.09], [-0.55, -3.29, 22.96], [1.86, -5.78, 22.28], [1.28, -1.54, 22.08], [-0.96, -5.6, 21.87], [6.72, -13.56, 21.87], [-1.93, -8.05, 21.14], [2.99, -3.21, 20.72], [-4.5, -7.62, 20.83], [-2.08, -3.58, 20.71], [0.53, -7.29, 20.65], [-0.29, -1.84, 19.91], [-0.07, -9.62, 19.78], [2.45, -5.54, 19.54], [-0.25, -5.04, 19.34], [8.64, -9.01, 17.69], [1.55, -3.89, 17.89], [-1.2, -7.65, 18.59], [6.91, -11.82, 18.19], [-3.93, -7.16, 18.13], [-1.77, -10.07, 17.84], [0.62, -1.55, 17.57], [-1.9, -5.61, 17.53], [6.44, -9.25, 28.82], [3.58, -7.84, 28.4], [8.28, -7.63, 27.9], [6.06, -11.68, 27.85], [3.29, -11.52, 27.98], [-0.17, -9.98, 27.15], [4.74, -5.32, 27.07], [2.39, -13.74, 26.79], [4.84, -9.73, 26.69], [2.3, -9.34, 26.62], [6.73, -8.07, 25.93], [1.54, -11.67, 25.71], [4.04, -7.6, 25.62], [6.59, -11.22, 25.28], [5.87, -5.84, 24.68], [3.32, -5.45, 24.54], [0.8, -9.62, 24.48], [3.5, -10.1, 24.42], [3.39, -13.28, 24.33], [-0.04, -11.87, 23.41], [7.45, -7.53, 23.4], [5.13, -11.73, 23.09], [4.64, -7.38, 22.96], [6.98, -9.92, 22.34], [6.52, -5.6, 22.16], [4.21, -9.71, 21.87], [1.55, -9.46, 21.89], [3.31, -12.17, 21.07], [8.19, -7.32, 20.75], [0.72, -11.74, 20.84], [3.14, -7.63, 20.73], [5.73, -11.46, 20.53], [5.18, -5.97, 19.89], [5.02, -13.72, 19.68], [7.4, -9.61, 19.7], [4.77, -9.25, 19.36], [4.04, -4.49, 17.82], [6.36, -7.86, 17.97], [4.2, -11.76, 18.11], [1.43, -7.71, 18.3], [1.43, -11.42, 18.26], [3.09, -14.21, 17.97], [3.93, -7.01, 17.86], [3.13, -9.5, 17.49]], "largest_force_eV_per_A": 0.038}, "notes_on_the_results": {"warnings": ["The joined cell has rearranged, moving an atom of Cu in Cu₆Sn₅ by 2.4 Å, and another search could end elsewhere.", "Alone, the slab of Cu₆Sn₅ has rearranged, moving an atom of Cu by 2.9 Å. Its bare levels are that slab's, and the work is measured against it.", "The joined cell is the search's own, and wasn't started again from the lower bare film, so it may not be the lowest. A lower one would have a higher work, and could have another line-up and dipole.", "The comparison with measurements had each search's own bare slabs and joined cell, so it doesn't test a work that is found this way."]}, "run_times": ["structure search with the learned potential PET-MAD and D3 (268 atoms): 782 s on 16 vCPUs (AMD EPYC).", "r²SCAN+rVV10 relaxation of a slab in our DFT code, 7 runs (88 to 268 atoms): 95 to 1,006 s each on 16 vCPUs (AMD EPYC, Intel Xeon).", "r²SCAN+rVV10 single point of a slab in our DFT code, 3 runs (268 atoms): 643 to 651 s each on 60 vCPUs (Intel Xeon).", "r²SCAN+rVV10 single point of a slab in our DFT code, 4 runs (88 to 180 atoms): 139 to 222 s each on 16 vCPUs (AMD EPYC, Intel Xeon).", "r²SCAN+rVV10 relaxation of the film that starts from the table's slab in our DFT code (88 atoms): 224 s on 16 vCPUs (Intel Xeon).", "r²SCAN+rVV10 single point of the film that starts from the table's slab in our DFT code (88 atoms): 380 s on 16 vCPUs (Intel Xeon)."]}